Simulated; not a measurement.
{"formula": "PtBi5", "space_group": "Cm", "property": "electric field gradients and quadrupole couplings", "method": {"name": "r²SCAN+rVV10", "program": "dft", "known_error": "These runs use's own PAW data, which differ from the ground state's."}, "notes": ["Spin–orbit coupling is left out, which can move the gradients at and beside Pt and Bi. In our tests it moved some heavy elements' by next to nothing, and Bi's in Bi₂Se₃ by over half.", "We haven't compared a gradient at Pt with measurement, so the known error doesn't cover it."], "caution": "Some of these results are doubtful; see the notes after them.", "values": {"sites": {"Pt": {"Vzz_1e21_V_per_m2": 2.48, "asymmetry": 0.2}, "Bi1": {"Vzz_1e21_V_per_m2": 11.1, "asymmetry": 0.82, "Vzz_axis": "at 61° to its shortest bond (to Pt)", "isotope": "209Bi", "quadrupole_coupling_size_MHz": 113, "highest_NQR_line_MHz": 17.8}, "Bi2": {"Vzz_1e21_V_per_m2": -16.6, "asymmetry": 0.11, "Vzz_axis": "along c", "isotope": "209Bi", "quadrupole_coupling_size_MHz": 169, "highest_NQR_line_MHz": 28.1}, "Bi3": {"Vzz_1e21_V_per_m2": 13.8, "asymmetry": 0.82, "Vzz_axis": "at 58° to its shortest bond (to Pt)", "isotope": "209Bi", "quadrupole_coupling_size_MHz": 141, "highest_NQR_line_MHz": 22.2}, "Bi4": {"Vzz_1e21_V_per_m2": 14.0, "asymmetry": 0.15, "Vzz_axis": "at 77° to its shortest bond (to Pt)", "isotope": "209Bi", "quadrupole_coupling_size_MHz": 143, "highest_NQR_line_MHz": 23.7}, "Bi5": {"Vzz_1e21_V_per_m2": -20.9, "asymmetry": 0.17, "Vzz_axis": "at 75° to its shortest bond (to Bi)", "isotope": "209Bi", "quadrupole_coupling_size_MHz": 213, "highest_NQR_line_MHz": 35.5}}}, "structure": {"cell": {"a": 13.013, "b": 4.003, "c": 6.797, "beta": 93.8}, "sites": [["Pt", "2a", 0, 0, 0], ["Bi", "2a", 0.048, 0, 0.4033], ["Bi", "2a", 0.3648, 0, 0.1482], ["Bi", "2a", 0.4215, 0, 0.7183], ["Bi", "2a", 0.6505, 0, -0.0361], ["Bi", "2a", 0.7247, 0, 0.5297]], "relaxed_in": "r²SCAN+rVV10", "starting_structure": "a calculated one from the Alexandria database"}, "ground_state": {"method": "r²SCAN+rVV10", "program": "dft", "energy_above_hull_meV_per_atom": 108, "magnetic_order": "none"}, "notes_on_the_results": {"notes": ["The gradients are for atoms at rest. Vzz is the tensor's principal value of largest size. A coupling is the size of eQVzz/h, for the isotope's tabulated quadrupole moment Q (Stone, IAEA, INDC(NDS)-0833, 2021, and for Bi arXiv:2503.19488). A site's number counts its element's sites in the structure's order.", "By Löwdin's projections in the DFT code, Bi2's p orbital along the axis of Vzz holds 1.06 electrons, and the two across it 1.03 each on average; Bi4's p orbital along the axis of Vzz holds 0.98 electrons, and the two across it 1.05 each on average; Bi5's p orbital along the axis of Vzz holds 1.13 electrons, and the two across it 1.02 each on average. These counts move charge from anions to cations, so they compare only between sites with like neighbours, and to about 0.03 electron. In our tests an imbalance of under 0.2 electron followed the gradient poorly.", "The gradient at Pt is what is left of large parts that cancel.", "At Pt, a coarser mesh of k-points may change the gradient by up to a quarter, or by 0.04 × 10²¹ V/m² where it is small.", "Where the asymmetry is near 1, Vzz's sign and axis say little.", "The remaining notes are on the crystal's structure and ground state.", "The crystal's relaxation moved far from the starting structure."]}, "run_times": {"this_property": ["r²SCAN+rVV10 single point with electric field gradients (6 atoms, 2,352 k-points): 51 s on 16 vCPUs (Intel Xeon).", "r²SCAN+rVV10 single point with electric field gradients on a coarser k-mesh as a check (6 atoms, 1,120 k-points): 2.8 min on 4 vCPUs (Intel Xeon).", "r²SCAN+rVV10 single point (6 atoms, 540 k-points): 28 s on 16 vCPUs (Intel Xeon).", "Together these used 32 vCPU-minutes."]}}